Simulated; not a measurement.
{"formula": "K2GeAs2", "space_group": "Ibam", "property": "point defect", "of": {"defect": "interstitial H"}, "method": {"name": "DD-RSH-CAM supercell at one k-point, with the atoms held where r²SCAN+rVV10 left them after a search in PBEsol, and corrected for its size", "program": "VASP 6.6.1, with our DFT code for the band gap and the permittivities, and pydefect 0.10.1 for the correction", "known_error": "Hydrogen's levels were 0.13 eV from measured ones on average in eight semiconductors."}, "notes": ["Charges from +1 to −1 were calculated, in a supercell of 50 atoms whose images lie 12.3 Å apart. There, at one mean-value k-point, away from Γ, VASP relaxed ten defect structures with PBEsol, and then, with r²SCAN+rVV10, the best at each charge that the defect held. A relaxation stops, often at its first step in the second functional, once it is predicted to gain under 4 meV more in the first or 8 meV in the second, and that gain is counted. One that runs out of steps may have up to 50 meV left. The size correction (after Kumagai and Oba) uses a static permittivity of 7.2 to 16.5 by axis.", "Only its likeliest places were calculated, so a lower one may have been missed. Only the nearest neighbours are listed, so longer bonds may be left out."], "caution": "Some of these results are doubtful; see the notes after them.", "values": {"host_band_gap_eV": 1.96, "stable_charges": null, "transition_levels": [{"charges": "+1/-1", "above_valence_band_eV": null, "below_conduction_band_eV": null}]}, "structure": {"cell": {"a": 6.957, "b": 13.291, "c": 6.528}, "sites": [["K", "8j", 0.1662, 0.3575, 0], ["Ge", "4a", 0, 0, 0.25], ["As", "8j", 0.1736, 0.1039, 0]], "relaxed_in": "r²SCAN+rVV10", "starting_structure": "a measured one from the Crystallography Open Database"}, "ground_state": {"method": "r²SCAN+rVV10", "program": "our DFT code", "energy_above_hull_meV_per_atom": 0, "magnetic_order": "none"}, "notes_on_the_results": {"notes": ["VASP then ran DD-RSH-CAM on two of the defect's structures and on the perfect cell, with the atoms held. Those are the states that were stable in r²SCAN or might become so, and the hybrid hasn't tested any other charge. The valence-band top is the perfect cell's highest level, moved by r²SCAN's step from its k-point to the true top, and the gap of 2.0 eV is DD-RSH-CAM's by our DFT code. DD-RSH-CAM's share of exact exchange falls from 100% at short range to 16% at long range, which is the inverse of the crystal's electronic permittivity, and is half way between at 0.4 Å.", "As the Fermi level rises through the gap, the defect's charge seems to go from +1 to −1. (+1/−1) isn't settled: at a charge of 0, the search for a trapped electron found only one that has at most a quarter of its orbital on any one atom, and whose depth this method can't give. Such a carrier can still be a small polaron that one atom shares with its neighbours. By r²SCAN or r²SCAN+rVV10, with the self-interaction taken out, most that we examined had over two thirds of their orbital on seven atoms. Whatever that state's energy, the charges +1 and −1 cross 1.46 eV above the valence-band top and 0.50 eV below the conduction-band bottom, so the donor level is at least that deep. The charge of −1 may not be stable at all, since the state at a charge of 0 may lie lower.", "Counting from the valence-band top, the study from r²SCAN+rVV10's energies, in HSE06's gap of 1.6 eV, has (+1/−1) unsettled at 1.04 eV. Not all of that study's levels are settled.", "At a charge of +1, it has 1 As at 1.53 Å. At a charge of −1, it has 1 As at 1.60 Å.", "The remaining notes are on the crystal's structure and ground state.", "At its size, the gap in r²SCAN+rVV10 is typically 20 to 40% too narrow, by our tests, and can be under half the real one."]}, "run_times": {"this_property": ["Our DFT code, r²SCAN DFPT permittivity and Born charges with their ground state (10 atoms, 75 k-points, further k-points of its own for the field's response): 34 s on 4 vCPUs (Intel Xeon 6975P-C).", "Our DFT code, RPA@r²SCAN dielectric matrix at one q-point with its ground state (10 atoms, 4 k-points, 1,259 empty bands, 150 eV screening cutoff): 27 s on 16 vCPUs (AMD EPYC).", "Our DFT code, DD-RSH-CAM single point (10 atoms, 48 k-points): 37 min on 16 vCPUs (Intel Xeon).", "Our DFT code, DD-RSH-CAM's screened stand-in single point with band energies (10 atoms, 48 k-points, bands at 2 k-points): 28 min on 16 vCPUs (Intel Xeon).", "Our DFT code, r²SCAN single point, 2 runs (10 atoms): 6 s (32 k-points) and 16 s (128 k-points) on 4 vCPUs (AMD EPYC).", "Our DFT code, r²SCAN single point with band energies, 3 runs (10 atoms, 32 k-points): from 12 s (bands at 17 k-points) to 22 s (bands at 61 k-points) on 4 vCPUs (AMD EPYC), summing to 46 s.", "Our DFT code, HSE06 single point with band energies (10 atoms, 48 k-points, bands at 2 k-points): 22 min on 16 vCPUs (Intel Xeon).", "Our DFT code, r²SCAN single point with band energies (10 atoms, 75 k-points, bands at 4 k-points): 14 s on 4 vCPUs (Intel Xeon).", "Our DFT code, r²SCAN DFPT Γ-point phonons, permittivity and Born charges with their ground state (10 atoms, 75 k-points, further k-points of its own for the field's response): 53 s on 16 vCPUs (Intel Xeon).", "pydefect, finite-size charge corrections, 19 runs: 2 to 3 s each on 4 vCPUs, summing to 42 s.", "Its runs, timed or not, include those on the perfect crystal, and the semilocal search for the defect's structures."]}}